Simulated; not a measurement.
{"formula": "Ag4OF2", "space_group": "I4/mmm", "property": "optical response and colour of a metal", "method": {"name": "r²SCAN", "program": "dft", "known_error": "In our tests on 21 metals, its reflectance near 633 nm missed the measured one by 4 percentage points in the median, but by 19 to 28 in copper, TiN and AuAl₂, and in an earlier test by 38 in VN."}, "notes": ["The spectrum is that of independent particles, without local fields or spin–orbit coupling. The free electrons' damping isn't calculated, but taken as 0.1 eV. The transitions between bands are smeared by 0.1 eV, and their lifetimes, which would smooth peaks and dips, are left out.", "A reflectance is a flat surface's at normal incidence, and the colour is that of its mirror reflection in daylight. They and ε are means over polarisations. The film is free-standing and has that mean ε, and the sunlight is AM1.5G. The sphere is far smaller than the wavelength, and a value for a range is a mean over photon energy.", "r²SCAN puts the filled d bands of Ag too high, so any transitions from them begin too low, in a true metal by some tenths of an eV.", "The remaining notes are on the crystal's structure and ground state.", "r²SCAN puts Cu's and Ag's filled d levels too high, so such a compound's gap is typically 1 to 2 eV too narrow, and can close."], "caution": "Some of these results are doubtful; see the notes after them.", "values": {"unscreened_plasma_energy_of_free_electrons_eV": null, "polarisation_of_plasmon_and_onset": "none, as they are those of the mean ε", "lowest_plasmon_eV": null, "interband_onset_eV": 1.78, "reflectance_percent": {"450 nm": 23, "550 nm": 22, "633 nm": 21, "650 nm": 22}, "permittivity_at_633_nm": {"ε1": 7.0, "ε2": 1.9}, "interband_ε2": {"0.5 eV": 0.0, "0.75 eV": 0.0, "1 eV": 0.0, "1.25 eV": 0.0, "1.5 eV": 0.04, "2 eV": 1.9, "3 eV": 3.6, "5 eV": 3.9}, "colour_CIELAB": {"L*": 54, "a*": 0, "b*": -1, "C*": 1}, "sunlight_absorbed_by_an_opaque_piece_percent": 81, "daylight_through_a_10_nm_film_percent": 71, "width_of_hyperbolic_range_eV": 0.0, "absorption_of_a_small_sphere_in_water_um2_per_um3": {"400 to 700 nm": 8.8, "700 to 1350 nm": 0.24}, "mean_interband_ε2_from_800_to_2500_nm": 0.01}, "structure": {"cell": {"a": 4.446, "c": 11.462}, "sites": [["Ag", "4c", 0, 0.5, 0], ["Ag", "4e", 0, 0, 0.1879], ["O", "2a", 0, 0, 0], ["F", "4e", 0, 0, 0.3698]], "relaxed_in": "r²SCAN", "starting_structure": "a calculated one from the Alexandria database"}, "ground_state": {"method": "r²SCAN", "program": "dft", "energy_above_hull_meV_per_atom": 86, "magnetic_order": "none"}, "notes_on_the_results": {"notes": ["In this method it is a semimetal, whose few free carriers depend on how the Fermi level is smeared. Their plasma energy comes out about 0.9 eV (0.9 across c and 0.8 along c), which is too rough to count as a value, and the plasmon gets none either.", "Up to 8 eV, the mean ε₂ of the transitions between bands has local peaks of 4.6 at 2.8 eV and 4.8 at 4.0 eV. It first reaches 1 at 1.78 eV.", "Between 0.5 and 5 eV, a small sphere of it in water absorbs with its most prominent peak at 2.97 eV, where its cross-section for each volume is 18 μm² per μm³ and ε is 2.7 + 4.3i for the polarisation that absorbs most. By 5 eV that cross-section has risen further, to 39. The sphere's plasmon needs ε₁ near −3.5 and a small ε₂.", "From 0.33 eV to 0.39 eV, ε₁ is negative for one polarisation and positive for another. But to count as hyperbolic it has to be larger in size than ε₂ in both, and no such range is 0.05 eV wide. Within that stretch it comes nearest at 0.36 eV, where ε is −0.99 + 1.8i across c and 0.85 + 1.3i along c."]}, "run_times": {"this_property": ["r²SCAN single point with independent-particle optics (7 atoms, 512 k-points, 84 bands, k·p interpolation between the k-points): 33 s on 4 vCPUs (AMD EPYC)."]}}